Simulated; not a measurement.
{"formula": "Sn3PS4F3", "space_group": "R3", "property": "Pockels effect", "method": {"name": "r²SCAN perturbation theory for χ⁽²⁾, the Raman tensors, the Born charges and the vibrations at Γ, in a clamped cell at 0 K and at low optical frequency", "program": "The DFT code, with our own scripts for combining those by Veithen, Gonze and Ghosez's formula", "known_error": "In our tests on ten bulk crystals with gaps over 1.5 eV in r²SCAN, a main entry was typically 16% from the measured one and 0.6 to 1.3 times it, but three or four times off against films of AlN and GaN, and other entries were rougher."}, "notes": ["r is in Voigt's notation, with x along a and z along c. Symmetry gives the entries that aren't listed, and all change sign in the inverted crystal.", "Each largest value is over all polarisations of the light and directions of the field. The field's sense, which isn't given, is the one that makes r positive, and its parts' signs follow that.", "A field E changes the refractive index n by −n³rE/2.", "Where a cation has a lone pair, as Pb, Bi and Sn can, r²SCAN can greatly overstate the polar distortion, as it did in PbTiO₃ and Sn₂P₂S₆.", "The values leave out spin–orbit coupling.", "The remaining notes are on the crystal's structure and ground state.", "The gap in r²SCAN is typically 20 to 30% too narrow, by our tests."], "caution": "The crystal's structure or ground state is in some doubt; see the notes after the results.", "structure": {"cell": {"a": 12.909, "c": 5.929}, "sites": [["Sn", "9b", 0.092, 0.5293, 0], ["P", "3a", 0, 0, 0.91], ["S", "3a", 0, 0, 0.5659], ["S", "9b", -0.1134, 0.8299, 1.0243], ["F", "9b", 0.099, 0.3897, 0.163]], "relaxed_in": "r²SCAN", "starting_structure": "a calculated one from the Open Quantum Materials Database"}, "values": {"largest_r_pm_per_V": 10.4, "largest_n3r_pm_per_V": 95.2, "largest_n3r_over_the_permittivity_along_the_field_pm_per_V": 7.19, "of_the_largest_r": {"light_polarised": "at θ = 53° from z and φ = −47° from x", "field": "at θ = 70° from z and φ = −41° from x", "electrons_part_pm_per_V": 2.36, "ions_part_pm_per_V": 8.05, "clamped_permittivity_along_the_field": 13.2, "vibrations_that_give_most": [{"frequency_cm-1": 75, "part_pm_per_V": 2.53, "kinetic_energy": "41% on S, 32% on F and 25% on Sn"}, {"frequency_cm-1": 111, "part_pm_per_V": 2.33, "kinetic_energy": "42% on F, 35% on Sn and 19% on S"}, {"frequency_cm-1": 130, "part_pm_per_V": 1.79, "kinetic_energy": "45% on Sn, 36% on S and 19% on F"}]}, "r_pm_per_V": {"r51": -7.9, "r13": -5.02, "r11": 2.41, "r22": -2.31, "r33": -1.11, "r41": 0.82}, "electrons_parts_pm_per_V": {"r51": -2.17, "r13": -2.54, "r11": 0.2, "r22": 0.13, "r33": 1.43, "r41": 0.0}, "ions_parts_pm_per_V": {"r51": -5.74, "r13": -2.48, "r11": 2.21, "r22": -2.44, "r33": -2.54, "r41": 0.82}, "refractive_indices_for_light_polarised": {"across c": 2.028, "along c": 2.198}}, "ground_state": {"method": "r²SCAN", "program": "dft", "energy_above_hull_meV_per_atom": 49, "magnetic_order": "none"}, "notes_on_the_results": {"notes": ["The electrons' response keeps r²SCAN's own gap, which is about 2.6 eV on its k-mesh, though a mesh can miss the band edges. The cell is clamped, as above its acoustic resonances, so the part that a piezoelectric strain adds is left out.", "The product n³r is largest for about the same light and field as r.", "The ratio of n³r to the clamped permittivity along the field is largest for about the same light and field as r.", "The remaining notes are on the crystal's structure and ground state.", "The crystal's relaxation moved far from the starting structure."]}, "run_times": {"this_property": ["r²SCAN DFPT Raman tensors and χ⁽²⁾ with their ground state (11 atoms, 4×4×4 k-mesh, further k-points of its own for the field's response): 57 s on 16 vCPUs (AMD EPYC).", "r²SCAN DFPT Γ-point phonons, permittivity and Born charges with their ground state (11 atoms, 80 k-points, further k-points of its own for the field's response): 22 s on 16 vCPUs (AMD EPYC).", "Together these used 21 vCPU-minutes."]}}